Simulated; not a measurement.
{"formula": "Ca2LaAl6", "space_group": "P6/mmm", "property": "optical response and colour of a metal", "method": {"name": "r²SCAN", "program": "dft", "known_error": "In our tests on 21 metals, its reflectance near 633 nm missed the measured one by 4 percentage points in the median, but by 19 to 28 in copper, TiN and AuAl₂, and in an earlier test by 38 in VN."}, "notes": ["The spectrum is that of independent particles, without local fields or spin–orbit coupling. The free electrons' damping isn't calculated, but taken as 0.1 eV. The transitions between bands are smeared by 0.1 eV, and their lifetimes, which would smooth peaks and dips, are left out.", "A reflectance is a flat surface's at normal incidence, and the colour is that of its mirror reflection in daylight. They and ε are means over polarisations. The film is free-standing and has that mean ε, and the sunlight is AM1.5G. The sphere is far smaller than the wavelength, and a value for a range is a mean over photon energy.", "r²SCAN misplaces the f levels of La, so the transitions from or to them are unreliable.", "The lowest plasmon is taken as the first energy at which ε₁ rises through zero with an ε₂ under 2, or under 5 if that zero is sharp. The strongest peak of energy loss can lie far higher. Over 8 eV ε₁ often grazes zero, so the plasmon can be many eV wide, and another zero could have counted. Its energy hasn't been tested against measurement."], "values": {"unscreened_plasma_energy_of_free_electrons_eV": 4.22, "least_unscreened_plasma_energy_over_polarisations_eV": 3.43, "polarisation_of_plasmon_and_onset": "along c", "lowest_plasmon_eV": 13.2, "interband_onset_eV": null, "reflectance_percent": {"450 nm": 57, "550 nm": 59, "633 nm": 59, "650 nm": 59}, "permittivity_at_633_nm": {"ε1": -1.8, "ε2": 24}, "interband_ε2": {"0.5 eV": 44, "0.75 eV": 23, "1 eV": 20, "1.25 eV": 19, "1.5 eV": 19, "2 eV": 24, "3 eV": 12, "5 eV": 5.6}, "plasmonic_quality_−ε1/ε2_at_633_nm": 0.07, "colour_CIELAB": {"L*": 81, "a*": 1, "b*": 2, "C*": 2}, "sunlight_absorbed_by_an_opaque_piece_percent": 41, "daylight_through_a_10_nm_film_percent": 23, "width_of_hyperbolic_range_eV": 0.0, "absorption_of_a_small_sphere_in_water_um2_per_um3": {"400 to 700 nm": 16, "700 to 1350 nm": 5.7}, "mean_interband_ε2_from_800_to_2500_nm": 23}, "structure": {"cell": {"a": 7.989, "c": 3.825}, "sites": [["Ca", "2c", "1/3", "2/3", 0], ["La", "1a", 0, 0, 0], ["Al", "6k", 0.3346, 0, 0.5]], "relaxed_in": "r²SCAN", "starting_structure": "a calculated one from the Alexandria database"}, "ground_state": {"method": "r²SCAN", "program": "dft", "energy_above_hull_meV_per_atom": 78, "magnetic_order": "none"}, "notes_on_the_results": {"notes": ["The free electrons' plasma energy is 4.22 eV (3.4 across c and 5.5 along c). The plasmon is given for light polarised along c, where the crystal conducts best. With the transitions between bands, the lowest plasmon lies at 13.20 eV, where that polarisation's ε₁ rises through zero and ε₂, with the free electrons' part, is 0.12.", "Up to 8 eV, the mean ε₂ of the transitions between bands has a local peak of 25 at 1.8 eV. For light polarised along c, the ε₂ of the transitions between bands is already over 1 at 0.3 eV, the lowest energy that is looked at, so no onset is given. A clear window, in which it stays under 1 just above the plasmon, is looked for only where the plasmon lies under 5 eV.", "At 633 nm, by axis, ε is 2.3 + 26i across c and −10 + 22i along c. Depending on the polarisation, it reflects 56% across c and 65% along c, a contrast of 9 points.", "The absorption of a small sphere of it in water has no strong, clear peak between 0.5 and 5 eV, but rises to 93 μm² per μm³ by 5 eV. The sphere's plasmon needs ε₁ near −3.5 and a small ε₂.", "From 1.07 eV to 2.03 eV, ε₁ is negative for one polarisation and positive for another, and that is the widest of several such stretches. But to count as hyperbolic it has to be larger in size than ε₂ in both, and no such range is 0.05 eV wide. Within that stretch it comes nearest at 1.36 eV, where ε is 7.1 + 16i across c and −9.8 + 24i along c."]}, "run_times": {"this_property": ["r²SCAN single point with independent-particle optics (9 atoms, 396 k-points, 109 bands, k·p interpolation between the k-points): 70 s on 4 vCPUs (Intel Xeon)."]}}